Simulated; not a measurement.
{"formula": "RbAuThS3", "space_group": "Cmcm", "property": "band gap", "method": {"name": "HSE06, without phonons or spin–orbit coupling, but for the values that name the coupling", "program": "dft", "known_error": "In our tests on 150 semiconductors to which it gave 1 to 4 eV, HSE06 missed the measured gap by 0.3 eV on average, and was up to about 1 eV too narrow in ionic ones."}, "notes": ["The change that spin–orbit coupling makes to the gap is from HSE06 made self-consistent with it.", "Coordinates of k are in the reciprocal axes of the conventional cell."], "structure": {"cell": {"a": 4.169, "b": 14.423, "c": 10.584}, "sites": [["Rb", "4c", 0, 0.2584, 0.25], ["Au", "4c", 0, 0.5507, 0.25], ["Th", "4a", 0, 0, 0], ["S", "4c", 0, 0.937, 0.25], ["S", "8f", 0, 0.3727, 0.5444]], "relaxed_in": "r²SCAN+rVV10", "starting_structure": "a calculated one from the Open Quantum Materials Database"}, "values": {"band_gap_eV": 3.15, "gap_type": "direct", "valence_top_at": "zone-boundary point k = (0, 1, 0)", "conduction_bottom_at": "zone-boundary point k = (0, 1, 0)", "least_direct_gap_eV": 3.15, "band_gap_with_spin_orbit_eV": 3.12, "least_direct_gap_with_spin_orbit_eV": 3.12}, "ground_state": {"method": "r²SCAN+rVV10", "program": "dft", "energy_above_hull_meV_per_atom": 18, "band_gap_eV": 2.54, "band_gap_with_spin_orbit_eV": 2.47, "magnetic_order": "none"}, "notes_on_the_results": {"notes": ["The valence bands are as high at Γ, to within 0.01 eV."]}, "run_times": {"this_property": ["HSE06 single point with band energies (12 atoms, 48 k-points, bands at 2 k-points): 50 s on 16 vCPUs (Intel Xeon).", "HSE06 single point (12 atoms, 12 k-points): 10 s on 16 vCPUs (Intel Xeon).", "HSE06+SOC single point (12 atoms, 12 k-points): 80 s on 16 vCPUs (Intel Xeon).", "Together these used 37 vCPU-minutes."]}}